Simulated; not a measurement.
{"formula": "La4Sn2O", "space_group": "I4/mmm", "property": "Bader charges", "method": {"name": "r²SCAN, with Bader's analysis of the density", "program": "our DFT code", "known_error": "In our tests on over 100 crystals, our DFT code's and VASP's mean charges of an element differed by 0.01 e in the median, and by about 0.3 e at most, in perchlorates, where our DFT code's match a calculation with all the electrons."}, "notes": ["A Bader charge is not an oxidation state: in a salt it's usually smaller, and in an alloy it also counts how the atoms share the space.", "Our own script averages the atoms' charges, and gives any maximum of the density on a bond between two like atoms of a non-metal or metalloid to those atoms.", "Electrons between the atoms, as in an electride, count as an atom's unless the density has a maximum there.", "The values leave out spin–orbit coupling.", "The remaining notes are on the crystal's structure and ground state.", "r²SCAN can give a metal moments that are too large, or that the real one lacks, and can choose the wrong order."], "structure": {"cell": {"a": 4.851, "c": 17.877}, "sites": [["La", "4c", 0, 0.5, 0], ["La", "4e", 0, 0, 0.1767], ["Sn", "4e", 0, 0, 0.3624], ["O", "2a", 0, 0, 0]], "relaxed_in": "r²SCAN", "starting_structure": "a calculated one from the Alexandria database"}, "values": {"mean_charges_e": {"La": 1.36, "Sn": -2.01, "O": -1.43}, "mean_basin_volumes_Å3": {"La": 25.9, "Sn": 46.5, "O": 13.8}}, "ground_state": {"method": "r²SCAN", "program": "our DFT code", "energy_above_hull_meV_per_atom": 34, "magnetic_order": "ferromagnetic"}, "run_times": {"this_property": ["Our DFT code, r²SCAN single point with Bader charges (7 atoms, 392 k-points, spin-polarised): 49 s on 4 vCPUs (AMD EPYC)."]}}